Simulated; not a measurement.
{"formula": "Sc4Co3Au", "space_group": "P4/mmm", "property": "electric field gradients and quadrupole couplings", "method": {"name": "r²SCAN", "program": "dft", "known_error": "These runs use the DFT code's usual PAW data, as the ground state did."}, "notes": ["The gradients are for atoms at rest. Vzz is the tensor's principal value of largest size. A coupling is the size of eQVzz/h, for the isotope's tabulated quadrupole moment Q (Stone, IAEA, INDC(NDS)-0833, 2021). A site's number counts its element's sites in the structure's order.", "Spin–orbit coupling is left out, which can move the gradients at and beside Au. In our tests it moved some heavy elements' by next to nothing, and Bi's in Bi₂Se₃ by over half.", "The gradients are those of the magnetic state, whose order, uneven filling of the orbitals or slight distortion can give a site a gradient or an asymmetry that the structure's symmetry forbids. Where it makes a site's atoms differ, the largest is given. An NQR line leaves out the hyperfine field of that order, which would split it.", "The remaining notes are on the crystal's structure and ground state.", "r²SCAN puts the magnetic metals Cr, Fe and Co too low in energy beside many of their compounds, so one that has been made can seem unstable, most of all where that element is among its competing phases.", "r²SCAN can give a metal moments that are too large, or that the real one lacks, and can choose the wrong order."], "caution": "Some of these results are doubtful; see the notes after them.", "values": {"sites": {"Sc": {"Vzz_1e21_V_per_m2": -0.08, "asymmetry": 0.45, "isotope": "45Sc", "quadrupole_coupling_size_MHz": 0.444, "highest_NQR_line_MHz": 0.093}, "Co1": {"Vzz_1e21_V_per_m2": -0.4, "asymmetry": 0.0, "isotope": "59Co", "quadrupole_coupling_size_MHz": 4.09, "highest_NQR_line_MHz": 0.875}, "Co2": {"Vzz_1e21_V_per_m2": -3.15, "asymmetry": 0.0, "isotope": "59Co", "quadrupole_coupling_size_MHz": 32.0, "highest_NQR_line_MHz": 6.86}, "Co3": {"Vzz_1e21_V_per_m2": 3.94, "asymmetry": 0.0, "isotope": "59Co", "quadrupole_coupling_size_MHz": 40.0, "highest_NQR_line_MHz": 8.56}, "Au": {"Vzz_1e21_V_per_m2": 1.04, "asymmetry": 0.0, "Vzz_axis": "along c", "isotope": "197Au", "quadrupole_coupling_size_MHz": 13.8, "highest_NQR_line_MHz": 6.88}}}, "structure": {"cell": {"a": 4.542, "c": 6.479}, "sites": [["Sc", "4i", 0, 0.5, 0.2369], ["Co", "1a", 0, 0, 0], ["Co", "1b", 0, 0, 0.5], ["Co", "1c", 0.5, 0.5, 0], ["Au", "1d", 0.5, 0.5, 0.5]], "relaxed_in": "r²SCAN", "starting_structure": "a calculated one from the Alexandria database"}, "ground_state": {"method": "r²SCAN", "program": "dft", "energy_above_hull_meV_per_atom": 6, "magnetic_order": "ferromagnetic"}, "notes_on_the_results": {"notes": ["By Löwdin's projections in the DFT code, Au's d orbitals hold 9.53 electrons, and dxy + dx²−y² − (dxz + dyz)/2 − dz² is +0.01, with z along the axis of Vzz. These counts move charge from anions to cations, so they compare only between sites with like neighbours, and to about 0.03 electron. A positive imbalance makes Vzz more positive, but uneven p orbitals, which aren't counted, often outweigh it.", "The gradient at Au is less sure than the known error says. Those of linear gold(I) were 11 to 38% too small, and those of square-planar gold(III) up to 1.9 mm/s off, most of all where the measured one is near zero.", "At Sc, Co1, Co2 and Co3, a coarser mesh of k-points may change the gradient by up to a quarter, or by 0.04 × 10²¹ V/m² where it is small."]}, "run_times": {"this_property": ["r²SCAN single point with electric field gradients (8 atoms, 2,916 k-points, spin-polarised): 56 s on 16 vCPUs (Intel Xeon).", "r²SCAN single point with electric field gradients on a coarser k-mesh as a check (8 atoms, 1,372 k-points, spin-polarised): 1.8 min on 4 vCPUs (Intel Xeon).", "r²SCAN single point (8 atoms, 640 k-points, spin-polarised): 79 s on 4 vCPUs (AMD EPYC).", "Together these used 27 vCPU-minutes."]}}